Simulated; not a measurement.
{"formula": "Cs2Sc2US6", "space_group": "C2/m", "property": "magnetic ordering temperature, exchange couplings and magnons", "method": {"name": "r²SCAN+rVV10 fit to collinear orders' energies, with a classical Monte Carlo", "program": "The DFT code and UppASD 6.0.2", "known_error": "Our tests had too few crystals with such spins to give its error."}, "notes": ["These values belong to the calculated collinear order, which may well not be the real one, and another order would have others.", "The couplings are from the energies of collinear orders, with the relaxed crystal held. 10 runs were made, in cells of up to 22 atoms. The k-meshes have 30 to 45 points. The order's distortion, which is averaged out of the structure, is left out of these runs too. It lowers the calculated order, so the model can understate that order's stability and its ordering temperature.", "The Curie–Weiss temperature is much rougher than an ordering temperature, and can have the wrong sign where couplings compete.", "With the same couplings, quantum spins S would have mean-field and Curie–Weiss temperatures (S + 1)/S times as large as these classical ones.", "The remaining notes are on the crystal's structure and ground state.", "A partly filled 5f shell has several states in r²SCAN, and a calculation can end in one that is up to 0.1 eV per atom above the lowest, with another gap and another ranking of the magnetic orders.", "The ground state's moments on uranium are the spins alone, without the orbital moments that spin–orbit coupling brings. The real moments on uranium, and their order, may be quite different, or they may vanish.", "r²SCAN puts the filled 5f levels of uranium too high and the empty ones too low, so the real gap may be much wider than r²SCAN's.", "r²SCAN+rVV10 can choose the wrong magnetic order, or give one to a crystal that really has none."], "caution": "The crystal's structure or ground state is in some doubt; see the notes after the results.", "values": {"curie_temperature_K": null}, "structure": {"cell": {"a": 6.666, "b": 11.654, "c": 8.438, "beta": 105.36}, "sites": [["Cs", "4g", 0, 0.1659, 0], ["Sc", "4h", 0, 0.3328, 0.5], ["U", "2c", 0, 0, 0.5], ["S", "4i", 0.2866, 0, 0.3257], ["S", "8j", 0.2295, 0.1723, 0.6737]], "relaxed_in": "r²SCAN+rVV10", "starting_structure": "a calculated one from the Alexandria database"}, "ground_state": {"method": "r²SCAN+rVV10", "program": "dft", "energy_above_hull_meV_per_atom": 0, "magnetic_order": "ferromagnetic", "kind_of_order_is_decided_in_this_method": false}, "notes_on_the_results": {"notes": ["Because of the f moments of U, none of the figures below is given as a value.", "They are fitted to E = −Σ J e·e over pairs of unit vectors, so a positive J favours parallel spins. There are 4 couplings, out to 9.3 Å, which take in those of longer bonds. Of the couplings, 1 is too small to tell from none, and taken as none. The fit misses the energies by 0.01 meV per spin, where those energies span 0.29 meV per spin. The spins are U 2.0 μB, by the orders' net moments. Spin–orbit coupling is left out, and the functional describes the f moments of U badly, so what follows may be far from the truth.", "The chief couplings in meV, each with the first atom's number of such neighbours: U–U +0.10 (2 at 6.67 Å), +0.03 (4 at 6.71 Å), +0.01 (2 at 8.44 Å).", "All of one atom's couplings add up to: U +0.35 meV.", "In the model this order is stable against every small turn, so no spiral, canting or other order lies lower.", "In a classical Monte Carlo (UppASD) it orders at 0.86 K, against 1.4 K in mean field. The Curie–Weiss temperature is +1.4 K for these classical spins.", "Magnons, by UppASD's linear spin-wave theory without anisotropy: their band is 0.58 meV wide, and the stiffness D of ħω = Dq² is 2.0 meV Å², the geometric mean of three principal values that run from 0.67 to 5.2. That is an exchange stiffness A of 0.00 pJ/m.", "The remaining notes are on the crystal's structure and ground state.", "The magnetic order is undecided, since the lowest states are too close to rank with confidence.", "A distortion to a lower symmetry strains the crystal by up to 0.4% and shifts atoms by up to 0.01 Å, which is averaged out in the structure that is given."]}, "run_times": {"this_property": ["r²SCAN+rVV10 single point, 10 runs (22 atoms, spin-polarised): from 16 s (36 k-points) to 72 s (45 k-points) on 16 vCPUs, summing to 5.6 min.", "UppASD, classical Heisenberg Monte Carlo temperature scan with the model's ground state and spin waves (2 spins and 8 couplings per cell, supercells of some thousands of spins): 24 s on 16 vCPUs (AMD EPYC).", "Together these used 96 vCPU-minutes."]}}